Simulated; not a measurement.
{"formula": "AgCoO2", "space_group": "P6_3/mmc", "property": "point defect", "of": {"defect": "O vacancy", "site": ["O", "4e", 0, 0, 0.0861]}, "method": {"name": "DD-RSH-CAM supercell at one k-point, with the atoms held where r²SCAN left them after a search in PBEsol, and corrected for its size", "program": "VASP 6.6.1, with our DFT code for the band gap and the permittivities, and pydefect 0.10.1 for the correction", "known_error": "Seven anion vacancies' levels were 0.2 eV from measured ones on average."}, "notes": ["VASP then ran DD-RSH-CAM on one of the defect's structures and on the perfect cell, with the atoms held. Those are the states that were stable in r²SCAN or might become so, and the hybrid hasn't tested any other charge. The valence-band top is the perfect cell's highest level, moved by r²SCAN's step from its k-point to the true top, and the gap of 3.4 eV is DD-RSH-CAM's by our DFT code. DD-RSH-CAM's share of exact exchange falls from 100% at short range to 10% at long range, which is the inverse of the crystal's electronic permittivity, and is half way between at 0.3 Å. Where a band edge is made of d levels whose shell isn't full, DD-RSH-CAM's gap can be far too wide: by 1 to 3 eV in the monoxides from MnO to NiO (Liu et al., 2020, J. Phys.: Condens. Matter 32, 015502). In our tests it is 0.7 eV too wide in TiO₂, whose shell is empty, and in LiCoO₂, whose cobalt has no moment, it is 6.5 eV where HSE06 gives 4.2.", "The host's Co may turn high-spin beside a defect, which wasn't sought, so lower states may have been missed.", "The remaining notes are on the crystal's structure and ground state.", "r²SCAN puts Cu's and Ag's filled d levels too high, so such a compound's gap is typically 0.8 to 1.5 eV too narrow, and can close."], "caution": "Some of these results are doubtful; see the notes after them.", "values": {"host_band_gap_eV": 3.4, "stable_charges": [0], "further_charges_may_be_stable": true, "transition_levels": []}, "structure": {"cell": {"a": 2.859, "c": 24.565}, "sites": [["Ag", "2a", 0, 0, 0], ["Ag", "2c", "1/3", "2/3", 0.25], ["Co", "4f", "1/3", "2/3", 0.625], ["O", "4e", 0, 0, 0.0861], ["O", "4f", "1/3", "2/3", 0.1639]], "relaxed_in": "r²SCAN", "starting_structure": "a calculated one from the Materials Project"}, "ground_state": {"method": "r²SCAN", "program": "our DFT code", "energy_above_hull_meV_per_atom": 0, "magnetic_order": "none"}, "notes_on_the_results": {"notes": ["Charges from +2 to 0 were calculated, in a supercell of 144 atoms whose images lie 8.6 Å apart. There, at one mean-value k-point, away from Γ, VASP relaxed six defect structures with PBEsol, and then, with r²SCAN, the best at each charge that the defect held. A relaxation stops, often at its first step in the second functional, once it is predicted to gain under 4 meV more in the first or 8 meV in the second, and that gain is counted. One that runs out of steps may have up to 50 meV left. The size correction (after Kumagai and Oba) uses a static permittivity of 11.2 to 13.1 by axis. Of two sites it is on the one that is lowest at a charge of +2, by 0.01 eV in PBEsol. Its other charges were started only there, and on another site its levels may differ.", "The defect is neutral at every Fermi level, with no level found in the gap. No positive state was found to be stable in the gap. No negative state was found to be stable in the gap.", "Counting from the valence-band top, the study from r²SCAN's energies, in HSE06's gap of 2.8 eV, has no level in the gap.", "At a charge of 0, its 3 nearest Co (at first 1.91 Å away) move about 0.05 Å inwards, and its nearest Ag (at first 2.12 Å away) moves about 0.65 Å inwards.", "At a charge of 0, DD-RSH-CAM leaves a force of 1.1 eV/Å, net of any in the perfect cell, on an atom, so that state might gain up to some tenths of an eV by relaxing.", "No run was made at a negative charge, since the search stops where PBEsol shows no level of the defect's own for more electrons, so such a state isn't ruled out."]}, "run_times": {"this_property": ["Our DFT code, r²SCAN DFPT permittivity and Born charges with their ground state (16 atoms, 242 k-points, further k-points of its own for the field's response): 62 s on 16 vCPUs (Intel Xeon).", "Our DFT code, RPA@r²SCAN dielectric matrix at one q-point with its ground state (16 atoms, 9 k-points, 726 empty bands, 150 eV screening cutoff): 22 s on 16 vCPUs (Intel Xeon).", "Our DFT code, DD-RSH-CAM single point (16 atoms, 200 k-points): 99 s on 16 vCPUs (Intel Xeon).", "Our DFT code, DD-RSH-CAM's screened stand-in single point with band energies (16 atoms, 200 k-points, bands at 4 k-points): 4.2 min on 16 vCPUs (Intel Xeon).", "Our DFT code, r²SCAN single point (16 atoms, 64 k-points): 5 s on 4 vCPUs (AMD EPYC).", "Our DFT code, HSE06 single point with band energies (16 atoms, 200 k-points, bands at 4 k-points): 2.2 min on 16 vCPUs (Intel Xeon).", "Our DFT code, r²SCAN single point with band energies (16 atoms, 200 k-points, bands at 4 k-points): 9 s on 4 vCPUs (AMD EPYC).", "Our DFT code, r²SCAN DFPT Γ-point phonons, permittivity and Born charges with their ground state (16 atoms, 242 k-points, further k-points of its own for the field's response): 3.3 min on 16 vCPUs (Intel Xeon).", "pydefect, finite-size charge corrections, 4 runs: 3 s each on 4 vCPUs (AMD EPYC), summing to 12 s.", "Its runs, timed or not, include those on the perfect crystal, and the semilocal search for the defect's structures."]}}